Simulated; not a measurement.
{"formula": "Sc3Co2Ru", "space_group": "P4/mmm", "property": "magnetic ground state among collinear orders", "method": {"name": "r²SCAN", "program": "dft", "known_error": "On metals of V to Ni other than oxides and halides in our tests, it told rightly whether a magnet has a net moment or is an antiferromagnet in 82 of 96, made strong magnets' net moments 14% too large on average, and gave moments to 13 of 22 that have no magnetic order. Its competing phases and elements may have used any of our builds. Put on one zero, their energies agreed within 0.13 meV per atom in nine of ten, but about one magnetic run in fifty ended in another state."}, "notes": ["The moments are spins alone, and a site's is that within a sphere whose radius is about 0.4 of its atom's shortest bond.", "A label such as Sc2 counts that element's sites, in the structure's order.", "r²SCAN puts the magnetic metals Cr, Fe and Co too low in energy beside many of their compounds, so one that has been made can seem unstable, most of all where that element is among its competing phases.", "Plain r²SCAN's moments in the antiferromagnetic metals that we tested were about right where the measured ones are large, but 1 to 2 μB too high where those are about 2 μB or less. Plain r²SCAN also gives moments, small or large, to many metals that have no magnetic order."], "caution": "Some of these results are doubtful; see the notes after them.", "values": {"magnetic_order": "antiferromagnetic", "kind_of_order_is_decided_in_this_method": true, "net_moment_μB_per_formula_unit": 0.0, "site_moments_μB": {"Sc2": [0.17, -0.17], "Co": [1.21, -1.21]}, "list_of_orders": [{"order": "the ground state's order (spins opposed in all of the Co–Co pairs at 3.07 Å, none at 3.17 Å and none at 6.30 Å)", "energy_meV_per_magnetic_atom": -32}, {"order": "spins opposed in all of the Co–Co pairs at 3.07 Å, none at 3.17 Å and all at 6.30 Å", "energy_meV_per_magnetic_atom": -27}, {"order": "spins opposed in none of the Co–Co pairs at 3.07 Å, none at 3.17 Å and all at 6.30 Å", "energy_meV_per_magnetic_atom": -24}, {"order": "parallel spins on Co", "energy_meV_per_magnetic_atom": 0}]}, "structure": {"cell": {"a": 3.182, "c": 9.357}, "sites": [["Sc", "1a", 0, 0, 0], ["Sc", "2g", 0, 0, 0.3315], ["Co", "2h", 0.5, 0.5, 0.1625], ["Ru", "1d", 0.5, 0.5, 0.5]], "relaxed_in": "r²SCAN", "starting_structure": "a calculated one from the Alexandria database"}, "ground_state": {"method": "r²SCAN", "program": "dft", "energy_above_hull_meV_per_atom": 9}, "notes_on_the_results": {"notes": ["By their coarse meshes of k-points, the list's energies can be several meV off.", "Spins are opposed in all of the Co–Co pairs at 3.04 Å and in none at 3.18 Å. The spins form (001) layers 3.0 to 6.3 Å apart, two up and two down.", "This is the lowest state found from 14 collinear starts. The list's distances and energies, per Co, are from rougher runs with fewer k-points, on the structure relaxed from parallel spins. With the two compared states relaxed and with the full k-points, this state lies 34 meV per Co below the state whose large Co spins are parallel. The list leaves out further states, from +12.8 up."]}}